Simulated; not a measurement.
{"material": "amorphous B₆₈Na₁₇P₁₅ oxide", "nominal_atomic_percent": {"B": 27.42, "Na": 6.85, "O": 59.68, "P": 6.05}, "how_its_cells_were_made": "The learned potential PET-MAD-S 1.6 cooled 6 melts of about 99 atoms (starting temperature 2700 to 3400 K) at 75 to 93 K/ps, with its pressure corrected to DFT's, to 45% of their starting temperature, and then to 300 K in a few ps. VASP, in r²SCAN+rVV10 without spin, then relaxed each glass's atoms and volume at 0 K. Springs kept the hot anions from pairing. So fast a quench leaves more disorder than a real glass has, and the composition may really crystallise or unmix.", "cell": "Number 6 of 6. One cell's values scatter about the glass's.", "atoms_in_the_cell": {"B": 27, "Na": 7, "O": 59, "P": 6}, "structure": {"method": "A learned potential's quench, last relaxed in r²SCAN+rVV10 by our DFT code.", "cubic_cell_side_angstrom": 10.669, "positions_angstrom": {"B": [[2.8, 8.53, 2.95], [0.88, 3.19, 4.7], [2.4, 0.05, 6.42], [7.58, 8.05, 8.74], [7.69, 4.42, 4.18], [6.15, 5.13, 2.28], [5.38, 3.31, 0.69], [0.82, 5.89, 8.69], [8.82, 4.45, 0.94], [9.11, 0.52, 9.89], [8.26, 6.83, 0.17], [0.22, 4.31, 2.46], [0.41, 9.33, 7.04], [7.74, 2.4, 10.54], [4.53, 9.01, 1.32], [0.71, 5.01, 6.44], [3.86, 5.73, 10.22], [8.49, 2.11, 8.25], [8.25, 3.32, 6.17], [2.43, 6.61, 7.13], [8.98, 8.02, 6.9], [0.11, 9.36, 9.66], [5.33, 7.84, 9.87], [2.19, 5.56, 1.7], [3.21, 6.46, 3.89], [3.96, 1.08, 8.04], [8.99, 5.63, 5.91]], "Na": [[0.43, 2.46, 0.58], [9.81, 7.11, 3.74], [6.22, 9.8, 6.79], [7.17, 5.26, 8.37], [4.06, 4.22, 6.62], [5.76, 0.27, 10.32], [0.71, 2.37, 7.87]], "O": [[4.01, 2.48, 8.42], [3.18, 0.34, 5.29], [3.56, 7.36, 6.92], [9.7, 4.78, 1.95], [5.57, 5.86, 6.8], [7.9, 8.08, 3.15], [6.26, 8.25, 8.9], [2.05, 5.62, 6.29], [6.95, 4.33, 3.02], [5.97, 6.48, 2.51], [5.51, 8.16, 5.58], [0.41, 4.89, 7.91], [1.89, 2.94, 9.68], [0.89, 3.59, 5.98], [1.76, 0.9, 1.23], [8.77, 3.13, 0.59], [10.41, 5.73, 5.7], [1.54, 1.98, 4.4], [3.56, 8.16, 1.9], [8.35, 7.15, 9.43], [0.17, 3.79, 3.71], [2.57, 7.7, 3.99], [3.75, 4.68, 9.25], [9.84, 10.1, 10.3], [8.06, 5.39, 0.32], [7.7, 2.8, 9.1], [7.77, 3.23, 4.9], [2.66, 0.72, 7.58], [1.72, 6.85, 8.3], [8.61, 4.48, 6.75], [3.9, 2.77, 5.06], [3.5, 1.34, 3.06], [1.14, 6.78, 1.63], [8.4, 2.15, 6.9], [4.9, 6.54, 9.86], [0.34, 5.96, 10.01], [8.31, 5.54, 4.59], [5.0, 0.34, 8.14], [4.07, 10.46, 1.32], [8.48, 6.83, 6.59], [2.26, 9.83, 2.98], [9.53, 7.28, 0.85], [8.21, 8.81, 7.76], [6.39, 2.5, 0.39], [4.09, 2.86, 0.26], [1.35, 9.91, 6.22], [10.16, 8.55, 6.41], [4.2, 6.12, 4.78], [0.47, 9.54, 8.38], [0.8, 8.41, 10.42], [9.48, 1.23, 8.75], [5.75, 8.96, 2.16], [2.9, 5.58, 2.93], [2.99, 5.75, 0.54], [4.82, 8.82, 10.61], [5.39, 4.52, 1.3], [1.34, 4.36, 1.69], [7.2, 7.62, 0.73], [8.07, 0.95, 10.63]], "P": [[0.3, 7.1, 0.41], [4.85, 6.92, 6.02], [3.07, 1.69, 4.52], [3.33, 3.21, 9.62], [2.81, 0.29, 2.04], [6.78, 7.81, 2.23]]}}, "density": {"method": "The volume that VASP's r²SCAN+rVV10 gave after the learned potential's quench.", "known_error": "It was 4% from the measured density (root mean square) in 45 oxide glasses and dense films.", "g_per_cm3": 2.16}, "thermal_conductivity": {"method": "Calculated by the harmonic theory of Allen and Feldman, in r²SCAN+rVV10 without spin, by our plane-wave PAW DFT code. That relaxed the cell's atoms again at its volume, to 0.003 eV/Å, and found its force constants by perturbation theory, at 500 eV and Γ. They were interpolated to 4×4×4 wavevectors, with the long-ranged forces of the Born charges. A mode's diffusivity sums its couplings to the others by the heat flux, and we gave that sum's delta function a Gaussian's standard deviation of 1.9 meV, which is four spacings of the lower half of the modes. The modes have Bose–Einstein statistics, and the structure is frozen at every temperature. Anharmonicity, the long free paths of sound waves, any electrons' heat and a film's interfaces are left out.", "known_error": "It usually reads low, and it failed its check on films. For about 55 bulk oxide glasses at room temperature, it gave a median 0.8 of the measured value, and 0.65 to 1.1 for eight in ten. About a quarter of those were measured as diffusivities, which we multiplied by our own heat capacities. For 19 oxide and nitride films the median was 0.8 too, but that range was 0.5 to 1.6, and it predicted the changes between one laboratory's films no better than assuming none. In–Zn and In–Ga–Zn oxides read 0.45 to 0.75, and no oxide of Hf or Zr could be checked. Other temperatures are nearly unchecked, and the cold values can be much lower still, as Si₃N₄'s was at 100 K.", "at_300_k_w_per_m_k": 0.631, "along_x_y_and_z_at_300_k_w_per_m_k": [0.571, 0.677, 0.646], "by_temperature_w_per_m_k": {"100 K": 0.304, "150 K": 0.412, "200 K": 0.499, "250 K": 0.571, "300 K": 0.631, "400 K": 0.727, "500 K": 0.795, "600 K": 0.845}}, "dielectric_response": {"method": "Perturbation theory in r²SCAN+rVV10 by our DFT code, on a shifted 2×2×2 mesh, with the ions' part from the harmonic modes at Γ. One soft mode can dominate that part in a cell.", "known_error": "These weren't themselves checked against measurements. In 356 oxide cells both constants were a median 2% above those of a method in VASP, whose static constant erred by about 25% against measured oxides. That one was 1.6 to 1.8 times too high for five of nine films with much La or Zr, and only 0.4 to 0.6 of the four highest measured constants, those of Nb₂O₅, SrTa₂O₆, LaLuO₃ and a bismuth borate.", "electronic_dielectric_constant": 2.21, "static_dielectric_constant": 5.44, "mean_born_charges_e": {"B": 2.26, "Na": 1.1, "O": -1.51, "P": 3.34}}, "run_times": ["r²SCAN+rVV10 relaxation, perturbation theory with a field and Allen–Feldman sums in our DFT code (99 atoms): 388 s on 16 vCPUs (AMD EPYC)."]}